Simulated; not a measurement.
{"material": "Au(111) on CaF₂(111) (fluorite structure)", "family": "metal films on oxides and halides", "design": {"metal": "Au(111)", "substrate": "CaF2(111)"}, "interface": "Au(111) on CaF₂(111) (fluorite structure)", "metal_structure": "fcc", "model": "A clean film on a clean face, at 0 K. It is strained to a common cell with at least six of its atoms to a layer, and never to a smaller one or a multiple of that, even where the two lattices match, so it usually meets the face at many different sites. The work of adhesion is the work to part them, or twice the metal's surface energy if that is less. The contact angle follows from it by the Young–Dupré equation.", "method": "r²SCAN+rVV10 with PAW at 450 eV, in the DFT code. The learned potential PET-MAD searched for the face's reconstruction and the film's placing, and DFT relaxed the lowest that it found, with the ceramic's lower half held and the film's outer layers rigid. There is no dipole correction. Each material's crystal and surface energy, and an insulator's band edges, were calculated once beforehand, and aren't among this design's timed runs.", "check_against_measurements": {"summary": "The work of adhesion was compared with published wetting, mostly read at second hand (Harding 1970, Ogino 1973, Li 1992, Gladkikh 2015, and others). Nearly all is of liquid drops, whose works were divided by 0.78, the median ratio of the liquids' measured tensions to the calculated surface energies. On 46 pairs, changes were 0.73 J/m² off, against 0.84 for predicting none, but changes of substrate alone were no better than predicting none, and Fe, Co and Ni on silica came out about 1 J/m² too low. So the least change is supported only for a change of metal. A single contact angle, fitted to all pairs, does better, at 0.60. Pairs that reacted in the laboratory were left out, though some are allowed here, such as Ti on MgO. The angle was not scored, and the height and the barrier are unchecked. Three pairs that were found later, on Y₂O₃ and BaTiO₃, were missed by 0.4 to 0.6 J/m², and leave those figures nearly as they are. Only 16 of the listed crystals were compared, so the rest are unchecked, as are films of Sb, Bi and compounds.", "properties": {"work of adhesion": {"bar": "missed, with an error in a change of 0.73 J/m² where at most 0.45 was allowed, and 73% of signs right where 80% were needed", "least_change_taken_as_resolved": "0.8 J/m²"}}, "failed": {"a work of adhesion's change between two substrates": "an error in a change of 0.68 J/m², against a bar of 0.45 and 0.60 for predicting no change"}}, "work_of_adhesion_J_per_m2": 0.42, "work_to_part_J_per_m2": 0.42, "work_to_part_before_sides_relax_J_per_m2": 0.42, "work_to_part_by_PET_MAD_J_per_m2": 0.16, "given_back_as_sides_relax_J_per_m2": {"film": 0.0, "ceramic": 0.0}, "contact_angle_degrees": 131, "metal_surface_energy_J_per_m2": 1.22, "ceramic_surface_energy_mean_of_both_faces_J_per_m2": 0.6, "first_layer_above_highest_ceramic_atom_angstrom": 2.73, "first_layer_to_nearest_ceramic_atom": {"Au–F": {"least_angstrom": 2.82, "mean_angstrom": 3.1, "film_atoms": 7, "film_atoms_near_the_least": 4, "near_means_within_angstrom": 0.35}, "Au–Ca": {"least_angstrom": 3.54, "mean_angstrom": 3.76, "film_atoms": 7, "film_atoms_near_the_least": 7, "near_means_within_angstrom": 0.35}}, "in_the_top_angstrom_of_a_cell_of_the_bare_face": "1 F and 1 Ca", "area_angstrom2": 50.8, "film_principal_strains": [-0.0015, -0.0015], "angle_as_laid_between_film_shortest_in_plane_bond_and_face_shortest_repeat_degrees": 19.1, "k_mesh": [4, 4, 1], "electron_barrier_with_HSE06_edges_eV": 4.62, "ceramic_HSE06_gap_on_its_mesh_eV": 9.53, "barrier_range_over_the_middle_atoms_eV": 0.04, "barrier_definition": "The bulk's HSE06 conduction edge, lined up on the electrostatic potential at the slab's middle atoms, less the slab's r²SCAN+rVV10 Fermi level. The range is the span of those atoms' line-ups. That span is between single sites of a thin, relaxed slab, and isn't the mean's error. In 173 test designs the innermost atoms alone moved the mean by at most about 0.25 eV.", "bulk_HSE06_and_r2SCAN_edges_seconds_on_16_CPUs": 4, "structure_relaxed_by_PET_MAD": {"cell_angstrom": [[7.66, 0.0, 0.0], [3.83, 6.633, 0.0], [0.0, 0.0, 28.978]], "elements": ["F", "F", "F", "F", "Ca", "Ca", "Ca", "Ca", "F", "F", "F", "F", "F", "F", "F", "F", "Ca", "Ca", "Ca", "Ca", "F", "F", "F", "F", "F", "F", "F", "F", "Ca", "Ca", "Ca", "Ca", "F", "F", "F", "F", "Au", "Au", "Au", "Au", "Au", "Au", "Au", "Au", "Au", "Au", "Au", "Au", "Au", "Au", "Au", "Au", "Au", "Au", "Au", "Au", "Au", "Au", "Au", "Au", "Au", "Au", "Au", "Au"], "positions_angstrom": [[3.834, 2.212, 5.5], [5.749, 5.528, 5.5], [7.664, 2.212, 5.5], [9.579, 5.528, 5.5], [1.916, 1.104, 6.313], [3.831, 4.42, 6.313], [5.746, 1.104, 6.313], [7.661, 4.42, 6.313], [3.832, 6.633, 7.116], [1.917, 3.316, 7.116], [7.662, 6.633, 7.116], [5.747, 3.316, 7.116], [1.916, 1.105, 8.659], [3.83, 4.422, 8.659], [5.745, 1.105, 8.659], [7.66, 4.422, 8.659], [0.0, 0.0, 9.454], [1.915, 3.317, 9.454], [3.83, 0.0, 9.454], [5.745, 3.317, 9.454], [3.83, 2.212, 10.278], [5.748, 5.527, 10.275], [7.661, 2.216, 10.276], [9.571, 5.527, 10.277], [11.49, 6.633, 11.823], [9.581, 3.314, 11.837], [7.655, 6.642, 11.835], [5.739, 3.312, 11.834], [3.83, 2.21, 12.611], [5.743, 5.529, 12.599], [7.656, 2.212, 12.599], [9.572, 5.526, 12.599], [1.898, 1.103, 13.461], [3.835, 4.434, 13.456], [5.754, 1.095, 13.447], [7.658, 4.426, 13.439], [12.664, 7.801, 16.221], [9.922, 6.857, 16.227], [14.848, 5.906, 16.234], [12.112, 4.957, 16.225], [13.207, 10.648, 16.241], [18.134, 9.695, 16.236], [15.395, 8.752, 16.257], [14.302, 7.478, 18.688], [11.568, 6.534, 18.663], [8.832, 5.588, 18.684], [13.753, 4.637, 18.681], [14.849, 10.326, 18.691], [12.116, 9.373, 18.682], [17.04, 8.429, 18.691], [15.946, 7.158, 21.111], [13.21, 6.21, 21.111], [10.474, 5.262, 21.111], [7.739, 4.315, 21.111], [16.493, 10.0, 21.111], [13.757, 9.053, 21.111], [11.022, 8.105, 21.111], [12.663, 7.789, 23.478], [9.927, 6.842, 23.478], [14.851, 5.894, 23.478], [12.116, 4.946, 23.478], [13.21, 10.632, 23.478], [18.134, 9.685, 23.478], [15.398, 8.737, 23.478]]}, "structure_relaxed_by_DFT": {"cell_angstrom": [[7.66, 0.0, 0.0], [3.83, 6.633, 0.0], [0.0, 0.0, 28.978]], "elements": ["F", "F", "F", "F", "Ca", "Ca", "Ca", "Ca", "F", "F", "F", "F", "F", "F", "F", "F", "Ca", "Ca", "Ca", "Ca", "F", "F", "F", "F", "F", "F", "F", "F", "Ca", "Ca", "Ca", "Ca", "F", "F", "F", "F", "Au", "Au", "Au", "Au", "Au", "Au", "Au", "Au", "Au", "Au", "Au", "Au", "Au", "Au", "Au", "Au", "Au", "Au", "Au", "Au", "Au", "Au", "Au", "Au", "Au", "Au", "Au", "Au"], "positions_angstrom": [[3.834, 2.212, 5.5], [5.749, 5.528, 5.5], [7.664, 2.212, 5.5], [9.579, 5.528, 5.5], [1.916, 1.104, 6.313], [3.831, 4.42, 6.313], [5.746, 1.104, 6.313], [7.661, 4.42, 6.313], [3.832, 6.633, 7.116], [1.917, 3.316, 7.116], [7.662, 6.633, 7.116], [5.747, 3.316, 7.116], [1.916, 1.105, 8.659], [3.83, 4.422, 8.659], [5.745, 1.105, 8.659], [7.66, 4.422, 8.659], [0.0, 0.0, 9.454], [1.915, 3.317, 9.454], [3.83, 0.0, 9.454], [5.745, 3.317, 9.454], [3.83, 2.211, 10.249], [5.747, 5.527, 10.249], [7.66, 2.213, 10.25], [9.573, 5.527, 10.25], [11.491, 6.633, 11.793], [9.581, 3.315, 11.8], [7.658, 6.64, 11.798], [5.741, 3.313, 11.798], [3.832, 2.211, 12.586], [5.748, 5.528, 12.579], [7.659, 2.213, 12.58], [9.575, 5.527, 12.58], [1.904, 1.105, 13.37], [3.838, 4.431, 13.37], [5.752, 1.097, 13.367], [7.66, 4.424, 13.351], [12.635, 7.821, 16.084], [9.902, 6.86, 16.088], [14.83, 5.922, 16.099], [12.102, 4.974, 16.086], [13.19, 10.658, 16.099], [18.112, 9.71, 16.101], [15.376, 8.763, 16.126], [14.293, 7.482, 18.502], [11.56, 6.539, 18.483], [8.824, 5.593, 18.496], [13.744, 4.642, 18.496], [14.841, 10.332, 18.503], [12.109, 9.379, 18.495], [17.034, 8.432, 18.504], [15.958, 7.146, 20.857], [13.222, 6.199, 20.857], [10.486, 5.251, 20.857], [7.751, 4.303, 20.857], [16.505, 9.989, 20.857], [13.769, 9.042, 20.857], [11.033, 8.094, 20.857], [12.675, 7.778, 23.224], [9.939, 6.83, 23.224], [14.863, 5.883, 23.224], [12.128, 4.935, 23.224], [13.222, 10.621, 23.224], [18.146, 9.673, 23.224], [15.41, 8.726, 23.224]]}, "run_times": ["search of a film's placings with PET-MAD (64 atoms): 21 s on 16 vCPUs (Intel Xeon).", "r²SCAN+rVV10 relaxation of a slab, 5 runs (28 to 64 atoms): 25 to 179 s each on 16 vCPUs (AMD EPYC, Intel Xeon).", "r²SCAN+rVV10 levels of a slab (64 atoms): 59 s on 16 vCPUs (AMD EPYC)."]}